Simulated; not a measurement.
{"title": "Cl* + H* → HCl(g), at neighbouring atoms of two dimers in one row (Ge–Cl and Ge–H) on otherwise H-covered Ge(001)-2×1, strained by +1.5% in its plane", "sort": "recombinative desorption", "process": "epitaxy on Ge from the vapour, or its doping, pretreatment or contamination", "equation": "Cl* + H* → HCl(g)", "surface": "H-covered Ge(001)-2×1, strained by +1.5% in its plane: rows of dimers, eight to a cell. Each dangling bond bears H, except at the reacting site. The site is neighbouring atoms of two dimers in one row (Ge and Ge), of which the first bears Cl and the second H. In the equation, * marks a group on the surface.", "series": [{"series": "recombinative desorption, as the strain changes (reaction: Cl* + H* → HCl(g); crystal: Ge; face: (001)-2×1; cover of the other sites: H; at neighbouring atoms of two dimers in one row (Ge–Cl and Ge–H))", "what_changes": "the strain", "here": "strained by +1.5% in its plane"}, {"series": "recombinative desorption, as the crystal changes (reaction: Cl* + H* → HCl(g); face: (001)-2×1; cover of the other sites: H; site: neighbouring atoms of two dimers in one row; strain: strained by +1.5% in its plane)", "what_changes": "the crystal", "here": "Ge, at neighbouring atoms of two dimers in one row (Ge–Cl and Ge–H)"}, {"series": "recombinative desorption, as the reaction changes (crystal: Ge; face: (001)-2×1; cover of the other sites: H; site: neighbouring atoms of two dimers in one row; strain: strained by +1.5% in its plane)", "what_changes": "the reaction", "here": "Cl* + H* → HCl(g), at neighbouring atoms of two dimers in one row (Ge–Cl and Ge–H)"}, {"series": "recombinative desorption, as the site changes (reaction: Cl* + H* → HCl(g); crystal: Ge; face: (001)-2×1; cover of the other sites: H; strain: strained by +1.5% in its plane)", "what_changes": "the site", "here": "at neighbouring atoms of two dimers in one row (Ge–Cl and Ge–H)"}, {"series": "recombinative desorption, as the cover of the other sites changes (reaction: Cl* + H* → HCl(g); crystal: Ge; face: (001)-2×1; strain: strained by +1.5% in its plane; at neighbouring atoms of two dimers in one row (Ge–Cl and Ge–H))", "what_changes": "the cover of the other sites", "here": "H"}], "method": {"slab": "The slab has 7 atomic layers, and was built, before its strain, at the bulk's r²SCAN+rVV10 lattice constants. Its lowest two layers are held, as is the underside's ending of H. The top's reconstruction and cover were chosen, and weren't tested against others. For this record DFT relaxed all but the 64 held atoms of the slab's 160 (Ge₁₁₂H₄₇Cl), in a periodic cell of 16.24 by 16.24 Å at 90° (2.64 nm²) that is 25 Å high.", "dft": "Plane-wave PAW DFT in our DFT code, with a cutoff of 510 eV (around which the plane waves fade out), the single k-point (0.25, 0.25), Gaussian smearing of 0.02 eV and a dipole correction. Each gas is one molecule in a box, at the same cutoff. Structures were converged on r²SCAN+rVV10's own forces, to 0.03 eV/Å unless a doubt says otherwise, by our optimiser, in which a learned potential only chooses the next point. Each energy is then a single point with a search for lower electronic states, magnetic ones included. The values in HSE06-D3(BJ), rev-vdW-DF2 and RPBE are such single points on r²SCAN+rVV10's structures, and not those methods' own minima or saddles. RPBE has no dispersion term, so can put a state that dispersion binds, as it does a large adsorbed molecule, far too high.", "search": "Paths were searched with the potential PET-MAD (PET-MAD-S 1.6, learned from r²SCAN without spin), with D3(BJ) added. From 1 choice of reacting atoms it relaxed 95 poses with the bonds half made, tried to climb from 1 of them to saddles, and drove the bonds from 10 other starts, and found 11 paths, repeats included. 2 of the lowest paths were then tried in DFT. The record gives one that runs downhill from the gas if there is one, and otherwise the lowest, preferring those without side reactions. A lower path, or another reaction altogether, may exist.", "clusters": "A value “on a cluster” is the slab's in HSE06-D3(BJ), plus the named method's less HSE06-D3(BJ)'s on H15ClGe9, which is cut from each structure around the reacting atoms, with H on its 12 cut bonds. A gas is its own cluster. Those runs are our DFT code's, all-electron and scalar-relativistic, with the functionals in x2c-TZVPPall with added diffuse functions, and with no counterpoise correction. Whatever the cluster leaves out, such as most of a molecule's binding by dispersion, stays the hybrid's. As a test of the cut, the change from r²SCAN+rVV10 to HSE06-D3(BJ) in the reaction energy differs by 0.02 eV between cluster and slab, or 1% of that value.", "zero_point_terms": "They are harmonic, from the vibrations of 11 atoms at and around the reacting bonds, with all the others held. Each is for r²SCAN+rVV10's own states, and needn't suit a method whose value is between others."}, "known_errors": ["This sort of step missed our check against measurements. Against 6 measured barriers to the desorption of H₂ from Si, Ge and diamond, and of HCl and HBr from Ge, with zero-point terms added and the lowest of our mechanisms for each, r²SCAN+rVV10 was off by 0.33 eV on average (15% of their mean size), and too high in 4. On the same structures the error was 0.34 eV (15%) in HSE06-D3(BJ), 0.43 eV (19%) in rev-vdW-DF2, 0.49 eV (21%) in RPBE. Of 8 differences over 0.3 eV between those cases, r²SCAN+rVV10 had the right sign in 8, and was off by 0.63 eV (39%) on average. Most of the references rest on desorption peaks with an assumed prefactor, and are uncertain by about 15%. The largest misses, on diamond, are each for one mechanism. ", "In 94 random steps of this kind, a second search with two to four times the tries found a path more than 0.1 eV lower, or one with no barrier, in 6, where barriers averaged 1.0 eV. Six slower ones hadn't ended, and neither search can find a mechanism that wasn't among its routes.", "On our structures, mostly of non-metals, VASP's single points repeated 133 of r²SCAN+rVV10's barriers to 0.008 eV on average (1% of their mean size), and 159 reaction energies to 0.012 eV (1%). A finer k-mesh moved such values by under 0.01 eV on average (under 1%), and by 0.17 eV at most.", "Energies are electronic ones, extrapolated to no smearing, with no zero-point, thermal or entropy terms and no spin–orbit coupling. They hold for this slab and coverage, and the slab's size wasn't varied for this case."], "reacting_bonds": {"site_and_mechanism": "the two groups join and leave", "bonds_to_form": ["Cl160–H159"], "bonds_to_break": ["Ge15–H159"], "bonds_free_to_break_or_stay": ["Ge11–Cl160"]}, "outcome": "No saddle was found. The atoms were dragged into the product's bonding, and fell out of it when they were let go. So as far as it was followed, the step needs only the rise to the products apart. The rest of the way to the gas wasn't calculated.", "values": [{"quantity": "rise with no saddle", "definition": "The energy of the products apart less that of the surface before the step. r²SCAN+rVV10 found no saddle on the way. The other methods didn't test for one.", "eV": {"r²SCAN+rVV10": 2.36, "HSE06-D3(BJ)": 2.35, "rev-vdW-DF2": 1.92, "RPBE": 1.66, "ωB97M-V on a cluster": 2.46}, "agreement": "The slab's 3 methods with dispersion span 0.44 eV, or 19% of r²SCAN+rVV10's value.", "zero_point_term_to_add_eV": {"r²SCAN+rVV10": -0.06}}, {"quantity": "reaction energy", "definition": "The energy of the products apart less that of the surface before the step. It's negative where the step releases energy. The surface after is the lowest of 3 relaxed forms.", "eV": {"r²SCAN+rVV10": 2.36, "HSE06-D3(BJ)": 2.35, "rev-vdW-DF2": 1.92, "RPBE": 1.66, "ωB97M-V on a cluster": 2.46}, "agreement": "The slab's 3 methods with dispersion agree on the sign, and span 0.44 eV, or 19% of r²SCAN+rVV10's value. RPBE, without dispersion, has the same sign as r²SCAN+rVV10.", "zero_point_term_to_add_eV": {"r²SCAN+rVV10": -0.06}}], "states": {"about": "All of these are r²SCAN+rVV10's, unless a key names another method. An atom's number is its place in the cell, and a bonded neighbour is any atom within about 1.3 times the sum of the covalent radii, which at a saddle can be a mere contact. Energies count from the surface before the step, with any arriving gas far away. Stiff vibrations are the harmonic ones above 1300 cm⁻¹, of the atoms around the reacting bonds alone. Bader's charges are left out where their basins were doubtful, and on a slab with covalent bonds between like atoms, where their signs can mislead. Löwdin's are on another scale, and are too positive by the electrons that their orbitals miss, as their mean shows. A slab's gap and edges are those of the whole thin slab at its k-points, surface states and underside included, so they aren't the material's own. Those points omit Γ, so they can overstate even the slab's gap, and serve only to compare states. Where a molecule has no bound empty level, its LUMO is a state of its box. The dipole is the whole cell's, and is positive where its positive end is on top.", "in_order": [{"state": "the surface before the step", "is": "a minimum", "energy_eV": 0.0, "lengths_Å": {"Cl160–H159": 4.1, "Ge15–H159": 1.54, "Ge11–Cl160": 2.19}, "stiff_vibrations_per_cm": [2050, 2059, 2062], "bonded_neighbours_Å": {"Ge11": "Cl160 2.19, Ge23 2.47, Ge27 2.47, Ge12 2.51", "Ge15": "H159 1.54, Ge27 2.46, Ge31 2.47, Ge16 2.50", "H159": "Ge15 1.54", "Cl160": "Ge11 2.19"}, "loewdin_charges_e": {"Ge11": 0.31, "Ge15": 0.1, "H159": -0.01, "Cl160": -0.28, "mean of all atoms": 0.03}, "gap_eV": {"r²SCAN+rVV10": 1.71, "HSE06-D3(BJ)": 2.1}, "band_edges_from_the_vacuum_eV": {"r²SCAN+rVV10": {"highest_filled": -5.32, "lowest_empty": -3.6}, "HSE06-D3(BJ)": {"highest_filled": -5.49, "lowest_empty": -3.39}}, "dipole_e_Å": -0.06}, {"state": "the path's start", "is": "a minimum", "energy_eV": 0.0, "lengths_Å": {"Cl160–H159": 4.1, "Ge15–H159": 1.54, "Ge11–Cl160": 2.19}}, {"state": "the path's end", "is": "no minimum, but the point to which the atoms were dragged", "energy_eV": 2.17, "lengths_Å": {"Cl160–H159": 1.29, "Ge15–H159": 3.3, "Ge11–Cl160": 4.13}}, {"state": "the surface after the step", "is": "a minimum", "stiff_vibrations_per_cm": [2022, 2043], "bonded_neighbours_Å": {"Ge11": "Ge27 2.53, Ge23 2.54, Ge12 2.58", "Ge15": "Ge27 2.43, Ge31 2.45, Ge16 2.52"}, "loewdin_charges_e": {"Ge11": -0.09, "Ge15": 0.18, "mean of all atoms": 0.03}, "gap_eV": {"r²SCAN+rVV10": 0.82, "HSE06-D3(BJ)": 1.15}, "band_edges_from_the_vacuum_eV": {"r²SCAN+rVV10": {"highest_filled": -5.06, "lowest_empty": -4.24}, "HSE06-D3(BJ)": {"highest_filled": -5.19, "lowest_empty": -4.04}}, "dipole_e_Å": 0.1}, {"state": "the leaving gas", "is": "a molecule of HCl", "lengths_Å": {"Cl160–H159": 1.28}, "stiff_vibrations_per_cm": [2972], "bonded_neighbours_Å": {"H159": "Cl160 1.28", "Cl160": "H159 1.28"}, "loewdin_charges_e": {"H159": 0.28, "Cl160": -0.19, "mean of all atoms": 0.05}, "homo_lumo_gap_eV": {"r²SCAN+rVV10": 7.77, "HSE06-D3(BJ)": 8.29}}]}, "structures": {"about": "Positions in Å of the reacting groups and the atoms that hold them, with the vacuum along +z. The slab is periodic in its plane, so two bonded atoms may be printed a cell apart. The minima and saddles are r²SCAN+rVV10's.", "the path's start": "Ge11 8.92 8.12 15.16; Ge12 11.43 8.12 15.22; Ge15 8.90 12.19 15.23; Ge16 11.40 12.18 15.23; Ge23 8.24 6.06 13.97; Ge27 8.24 10.18 13.97; Ge31 8.25 14.21 13.98; H159 8.38 12.18 16.68; Cl160 8.17 8.12 17.22", "the surface after the step": "Ge11 8.76 8.06 15.68; Ge12 11.32 8.09 15.29; Ge15 8.98 12.09 14.82; Ge16 11.47 12.16 15.17; Ge23 8.27 6.18 14.05; Ge27 8.20 9.92 14.05; Ge31 8.22 14.24 13.95"}, "run_times": ["relaxations with the learned potential PET-MAD and D3(BJ) (160 atoms): 31 s on 8 vCPUs (AMD EPYC).", "search for the step's paths with the learned potential PET-MAD and D3(BJ) (160 atoms): 1,202 s on 16 vCPUs (AMD EPYC).", "r²SCAN+rVV10 relaxation in our DFT code, with the learned potential PET-MAD choosing the steps, 6 runs (158 to 160 atoms): 108 to 1,100 s each on 16 vCPUs (AMD EPYC, AMD EPYC 9755).", "r²SCAN+rVV10 single point in our DFT code, with a search for lower electronic states, 8 runs (158 to 160 atoms): 306 to 970 s each on 16 vCPUs (AMD EPYC, Intel Xeon).", "r²SCAN+rVV10 search for saddles and their ends in our DFT code, with the learned potential PET-MAD choosing the steps (160 atoms): 23,147 s on 16 vCPUs (Intel Xeon).", "r²SCAN+rVV10 relaxation of a molecule in our DFT code, with the learned potential PET-MAD choosing the steps (2 atoms): 31 s on 8 vCPUs (Intel Xeon).", "r²SCAN+rVV10 single point of a molecule in our DFT code, with a search for lower electronic states (2 atoms): 24 s on 8 vCPUs (AMD EPYC 9755).", "rev-vdW-DF2 single point of a molecule in our DFT code, with a search for lower electronic states (2 atoms): 40 s on 8 vCPUs (Intel Xeon).", "RPBE single point of a molecule in our DFT code, with a search for lower electronic states (2 atoms): 21 s on 8 vCPUs (Intel Xeon).", "HSE06-D3(BJ) single point of a molecule in our DFT code, with a search for lower electronic states (2 atoms): 33 s on 8 vCPUs (Intel Xeon).", "rev-vdW-DF2 single point in our DFT code, with a search for lower electronic states, 2 runs (158 to 160 atoms): 360 to 581 s each on 16 vCPUs (Intel Xeon).", "RPBE single point in our DFT code, with a search for lower electronic states, 2 runs (158 to 160 atoms): 280 to 386 s each on 16 vCPUs (Intel Xeon).", "HSE06-D3(BJ) single point in our DFT code, with a search for lower electronic states, 2 runs (158 to 160 atoms): 38 s each on one H100.", "r²SCAN+rVV10 force constants by finite differences in our DFT code, 2 runs (158 to 160 atoms): 1,267 to 2,276 s each on 16 vCPUs (AMD EPYC, Intel Xeon).", "r²SCAN+rVV10 force constants by finite differences in our DFT code (2 atoms): 74 s on 8 vCPUs (Intel Xeon).", "single points of a molecule or a capped cluster in HSE06-D3(BJ), ωB97M-V, r²SCAN+rVV10, in a triple-zeta basis, in our DFT code (25 atoms): 34 s on 16 vCPUs (AMD EPYC).", "single points of a molecule or a capped cluster in HSE06-D3(BJ), ωB97M-V, r²SCAN+rVV10, in a triple-zeta basis, in our DFT code, 2 runs (2 to 23 atoms): 11 to 124 s each on 8 vCPUs (Intel Xeon)."]}